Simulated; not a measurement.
{"formula": "CH4LiO3P", "space_group": "P2_1/c", "property": "phonon spectrum", "method": {"name": "harmonic phonons by finite displacements in r²SCAN+rVV10", "program": "The DFT code for the forces and phonopy 4.13 for the interpolation, with our own scripts for the force constants and sums", "known_error": "In our tests of r²SCAN on insulators without moments, the highest optical frequency at Γ, without any longitudinal shift, was typically 1.3% from the measured one (91 crystals) and the entropy at 298 K 1.2% (62), with nine in ten within about 6 and 4%, but one soft polar mode was 30% too low."}, "notes": ["The force constants are from frozen waves at 8 distinct wavevectors, on a superlattice that is at least 9 Å across.", "The LO–TO splitting is from Born charges and ε∞ found by perturbation theory with r²SCAN.", "The sums over the modes are given whether or not the crystal survives to each temperature, and leave out anharmonicity and thermal expansion.", "An instability between the calculated wavevectors could be missed, as could a weak one to a uniform strain.", "The Debye temperature is that of a Debye spectrum with the same mean frequency, and can lie far from the usual one, which rests on the sound waves.", "Wavevectors q are in the reciprocal axes of the conventional cell.", "The remaining notes are on the crystal's structure and ground state.", "The gap in r²SCAN+rVV10 is typically 20 to 30% too narrow, by our tests."], "caution": "Some of these results are doubtful; see the notes after them.", "values": {"has_imaginary_modes": null, "highest_frequency_cm-1": 3126, "optical_frequencies_at_gamma_cm-1": [63, 64, 77, 84, 84, 85, 100, 106, 114, 114, 124, 126, 127, 127, 151, 157, 158, 198, 218, 226, 233, 239, 244, 246, 246, 288, 288, 289, 298, 306, 320, 322, 339, 346, 360, 374, 403, 407, 421, 430, 433, 438, 444, 465, 478, 490, 494, 498, 499, 509, 517, 522, 523, 548, 549, 560, 570, 765, 770, 772, 778, 823, 823, 824, 826, 878, 881, 884, 886, 889, 895, 902, 902, 938, 944, 948, 961, 1026, 1028, 1046, 1060, 1134, 1148, 1149, 1158, 1214, 1223, 1224, 1244, 1319, 1319, 1324, 1330, 1430, 1440, 1444, 1449, 1458, 1461, 1464, 1477, 3019, 3020, 3021, 3021, 3029, 3030, 3030, 3032, 3118, 3118, 3119, 3119, 3122, 3123, 3124, 3124], "frequencies_at_zone_boundary_cm-1": {"q = (1/2, 0, 0)": [21, 21, 54, 65, 67, 68, 82, 83, 83, 94, 103, 114, 116, 120, 124, 129, 134, 144, 152, 164, 198, 220, 225, 232, 237, 241, 246, 253, 290, 292, 294, 295, 306, 318, 320, 339, 347, 360, 375, 403, 407, 423, 431, 432, 439, 443, 468, 478, 491, 493, 499, 500, 509, 515, 522, 540, 547, 562, 571, 575, 769, 769, 772, 778, 823, 824, 827, 829, 878, 881, 884, 886, 889, 894, 901, 902, 940, 942, 952, 958, 1031, 1041, 1053, 1060, 1147, 1148, 1149, 1159, 1224, 1225, 1227, 1239, 1320, 1324, 1324, 1330, 1430, 1440, 1444, 1449, 1458, 1461, 1465, 1477, 3019, 3021, 3021, 3024, 3029, 3031, 3031, 3031, 3118, 3118, 3119, 3119, 3122, 3123, 3124, 3124], "q = (0, 0, 1/2)": [35, 35, 46, 46, 73, 73, 90, 90, 95, 95, 107, 107, 114, 114, 119, 119, 136, 136, 156, 156, 212, 212, 233, 233, 239, 239, 247, 247, 291, 291, 294, 294, 318, 318, 322, 322, 357, 357, 384, 384, 416, 416, 434, 434, 442, 442, 470, 470, 492, 492, 506, 506, 512, 512, 523, 523, 551, 551, 574, 574, 769, 769, 775, 775, 824, 824, 827, 827, 880, 880, 886, 886, 891, 891, 903, 903, 944, 944, 962, 962, 1027, 1027, 1055, 1055, 1146, 1146, 1158, 1158, 1222, 1222, 1242, 1242, 1319, 1319, 1327, 1327, 1434, 1434, 1447, 1447, 1459, 1459, 1471, 1471, 3019, 3019, 3022, 3022, 3029, 3029, 3031, 3031, 3118, 3118, 3119, 3119, 3123, 3123, 3124, 3124], "q = (1/2, 0, 1/2)": [43, 43, 53, 53, 70, 70, 89, 89, 95, 95, 102, 102, 110, 110, 126, 126, 139, 139, 151, 151, 212, 212, 231, 231, 238, 238, 250, 250, 292, 292, 296, 296, 317, 317, 320, 320, 357, 357, 385, 385, 415, 415, 435, 435, 443, 443, 470, 470, 491, 491, 502, 502, 517, 517, 531, 531, 552, 552, 567, 567, 768, 768, 776, 776, 823, 823, 831, 831, 880, 880, 885, 885, 891, 891, 902, 902, 948, 948, 952, 952, 1038, 1038, 1053, 1053, 1141, 1141, 1158, 1158, 1219, 1219, 1239, 1239, 1321, 1321, 1327, 1327, 1434, 1434, 1447, 1447, 1458, 1458, 1472, 1472, 3020, 3020, 3022, 3022, 3030, 3030, 3031, 3031, 3118, 3118, 3119, 3119, 3123, 3123, 3124, 3124], "q = (0, 1/2, 1/2)": [48, 48, 76, 76, 80, 80, 103, 103, 104, 104, 107, 107, 121, 121, 143, 143, 179, 179, 184, 184, 226, 226, 227, 227, 239, 239, 250, 250, 278, 278, 293, 293, 294, 294, 324, 324, 374, 374, 374, 374, 410, 410, 423, 423, 439, 439, 468, 468, 484, 484, 490, 490, 519, 519, 534, 534, 559, 559, 567, 567, 763, 763, 773, 773, 829, 829, 838, 838, 886, 886, 890, 890, 894, 894, 902, 902, 935, 935, 951, 951, 1073, 1073, 1079, 1079, 1133, 1133, 1147, 1147, 1236, 1236, 1247, 1247, 1319, 1319, 1324, 1324, 1440, 1440, 1444, 1444, 1454, 1454, 1456, 1456, 3026, 3026, 3026, 3026, 3081, 3081, 3093, 3093, 3119, 3119, 3119, 3119, 3124, 3124, 3124, 3124], "q = (0, 1/2, 0)": [52, 52, 70, 70, 83, 83, 97, 97, 105, 105, 109, 109, 122, 122, 143, 143, 178, 178, 191, 191, 220, 220, 231, 231, 241, 241, 247, 247, 273, 273, 289, 289, 300, 300, 326, 326, 369, 369, 376, 376, 406, 406, 425, 425, 445, 445, 470, 470, 477, 477, 493, 493, 512, 512, 538, 538, 558, 558, 570, 570, 763, 763, 773, 773, 828, 828, 837, 837, 885, 885, 892, 892, 894, 894, 902, 902, 935, 935, 952, 952, 1072, 1072, 1080, 1080, 1129, 1129, 1152, 1152, 1235, 1235, 1247, 1247, 1319, 1319, 1324, 1324, 1440, 1440, 1445, 1445, 1450, 1450, 1460, 1460, 3026, 3026, 3026, 3026, 3076, 3076, 3099, 3099, 3118, 3118, 3119, 3119, 3123, 3123, 3124, 3124], "q = (1/2, 1/2, 1/2)": [54, 54, 81, 81, 81, 81, 100, 100, 101, 101, 105, 105, 120, 120, 141, 141, 178, 178, 186, 186, 225, 225, 227, 227, 244, 244, 248, 248, 275, 275, 290, 290, 297, 297, 325, 325, 373, 373, 374, 374, 409, 409, 423, 423, 438, 438, 467, 467, 485, 485, 490, 490, 518, 518, 535, 535, 557, 557, 568, 568, 765, 765, 772, 772, 829, 829, 836, 836, 886, 886, 891, 891, 894, 894, 903, 903, 938, 938, 950, 950, 1066, 1066, 1086, 1086, 1132, 1132, 1146, 1146, 1236, 1236, 1247, 1247, 1319, 1319, 1324, 1324, 1440, 1440, 1444, 1444, 1454, 1454, 1456, 1456, 3026, 3026, 3026, 3026, 3084, 3084, 3088, 3088, 3119, 3119, 3119, 3119, 3124, 3124, 3124, 3124], "q = (1/2, 1/2, 0)": [63, 63, 71, 71, 81, 81, 97, 97, 101, 101, 107, 107, 121, 121, 141, 141, 176, 176, 194, 194, 222, 222, 230, 230, 239, 239, 250, 250, 272, 272, 287, 287, 302, 302, 327, 327, 368, 368, 376, 376, 405, 405, 424, 424, 445, 445, 470, 470, 480, 480, 492, 492, 511, 511, 539, 539, 556, 556, 571, 571, 765, 765, 772, 772, 829, 829, 836, 836, 884, 884, 892, 892, 894, 894, 903, 903, 938, 938, 949, 949, 1066, 1066, 1086, 1086, 1129, 1129, 1152, 1152, 1235, 1235, 1246, 1246, 1319, 1319, 1324, 1324, 1440, 1440, 1445, 1445, 1450, 1450, 1460, 1460, 3026, 3026, 3026, 3026, 3078, 3078, 3097, 3097, 3118, 3118, 3119, 3119, 3123, 3123, 3124, 3124]}, "dispersion_cm-1": {"(ζ, 0, 0)": {"ζ = 0": [0, 0, 0, 63, 64, 77, 84, 85, 85, 105, 106, 114, 114, 124, 126, 127, 127, "…", 3119, 3122, 3123, 3124, 3124], "ζ = 1/4*": [14, 15, 36, 63, 65, 74, 82, 84, 85, 99, 105, 114, 119, 120, 125, "…", 3119, 3122, 3123, 3124, 3124], "ζ = 1/2": [21, 21, 54, 65, 67, 68, 82, 83, 83, 94, 103, 114, 116, 120, 124, "…", 3119, 3122, 3123, 3124, 3124]}, "(0, ζ, 0)": {"ζ = 0": [0, 0, 0, 63, 64, 77, 84, 84, 85, 100, 106, 114, 117, 126, 127, 127, 128, "…", 3120, 3123, 3124, 3124, 3124], "ζ = 1/4*": [20, 44, 48, 66, 83, 85, 86, 90, 96, 109, 109, 116, 126, 135, 136, "…", 3119, 3123, 3123, 3124, 3126], "ζ = 1/2": [52, 52, 70, 70, 83, 83, 97, 97, 105, 105, 109, 109, 122, 122, 143, 143, 178, 178, 191, 191, 220, 220, 231, 231, 241, 241, 247, 247, 273, 273, "…", 3099, 3099, 3118, 3118, 3119, 3119, 3123, 3123, 3125, 3125]}, "(0, 0, ζ)": {"ζ = 0": [0, 0, 0, 63, 64, 77, 84, 84, 85, 100, 106, 114, 114, 124, 126, 127, 131, "…", 3119, 3122, 3123, 3124, 3124], "ζ = 1/4*": [19, 23, 38, 54, 69, 76, 81, 87, 96, 100, 106, 108, 114, 120, 123, "…", 3119, 3122, 3123, 3124, 3124], "ζ = 1/2": [35, 35, 46, 46, 73, 73, 90, 90, 95, 95, 107, 107, 114, 114, 119, 119, 136, 136, 156, 156, 212, 212, 233, 233, 239, 239, 247, 247, 291, 291, "…", 3031, 3031, 3118, 3118, 3119, 3119, 3123, 3123, 3124, 3124]}}, "density_of_states": {"bin_width_cm-1": 200, "percent_of_modes": [17, 16, 17, 3, 13, 7, 7, 7, 0, 0, 0, 0, 0, 0, 0, 13]}, "mean_frequency_cm-1": 958, "mean_frequency_by_element_cm-1": {"Li": 429, "H": 1596, "C": 700, "P": 603, "O": 490}, "debye_temperature_of_the_mean_frequency_K": 1839, "widest_gap_cm-1": 1542, "branch_groups": [{"branches": 28, "range_cm-1": [0, 253], "kinetic_energy_percent": {"O": 46, "H": 21, "C": 16, "P": 14}}, {"branches": 32, "range_cm-1": [272, 577], "kinetic_energy_percent": {"O": 43, "Li": 34}}, {"branches": 4, "range_cm-1": [763, 778], "kinetic_energy_percent": {"C": 37, "P": 25, "O": 20, "H": 16}}, {"branches": 4, "range_cm-1": [822, 838], "kinetic_energy_percent": {"H": 88}}, {"branches": 8, "range_cm-1": [878, 903], "kinetic_energy_percent": {"H": 60, "C": 18, "O": 17}}, {"branches": 4, "range_cm-1": [935, 979], "kinetic_energy_percent": {"O": 39, "P": 28, "H": 25}}, {"branches": 4, "range_cm-1": [1026, 1088], "kinetic_energy_percent": {"O": 62, "P": 33}}, {"branches": 4, "range_cm-1": [1128, 1178], "kinetic_energy_percent": {"O": 50, "P": 31, "H": 18}}, {"branches": 4, "range_cm-1": [1214, 1252], "kinetic_energy_percent": {"H": 74, "O": 13, "P": 13}}, {"branches": 4, "range_cm-1": [1318, 1331], "kinetic_energy_percent": {"H": 78, "C": 21}}, {"branches": 8, "range_cm-1": [1430, 1477], "kinetic_energy_percent": {"H": 96}}, {"branches": 16, "range_cm-1": [3019, 3126], "kinetic_energy_percent": {"H": 93}}], "zero_point_energy_meV_per_atom": 178.2, "vibrational_free_energy_meV_per_atom": {"50 K": 178, "100 K": 177, "200 K": 171, "298 K": 160, "600 K": 104, "1000 K": -11}, "vibrational_entropy_J_per_K_mol_atoms": {"50 K": 1.3, "100 K": 3.6, "200 K": 8.3, "298 K": 12.4, "600 K": 22.7, "1000 K": 32.3}, "isochoric_heat_capacity_J_per_K_mol_atoms": {"50 K": 2.2, "100 K": 4.8, "200 K": 8.9, "298 K": 11.8, "600 K": 17.3, "1000 K": 20.5}, "isochoric_specific_heat_at_298_K_J_per_g_K": 1.16, "mean_on_site_force_constant_N_per_m": {"Li": 82, "H": 219, "C": 777, "P": 987, "O": 387}, "rms_displacement_along_one_axis_at_298_K_Å": null, "rms_displacement_along_one_axis_at_0_K_Å": null, "rms_displacement_by_axis_at_298_K_Å": null}, "structure": {"cell": {"a": 9.185, "b": 4.577, "c": 9.256, "beta": 96.82}, "sites": [["Li", "4e", 0.0062, 0.0949, 0.1405], ["H", "4e", 0.2244, 0.6734, 0.538], ["H", "4e", 0.3368, 0.1298, 0.7691], ["H", "4e", 0.4085, 0.0107, 0.2973], ["H", "4e", 0.4489, 0.221, 0.9339], ["C", "4e", 0.3648, 0.1995, 0.35], ["P", "4e", 0.2044, 0.0953, 0.429], ["O", "4e", 0.0962, 0.5586, 0.8189], ["O", "4e", 0.1415, 0.1329, 0.9945], ["O", "4e", 0.2595, 0.6219, 0.057]], "relaxed_in": "r²SCAN+rVV10", "starting_structure": "a measured one from the Crystallography Open Database"}, "ground_state": {"method": "r²SCAN+rVV10", "program": "dft", "energy_above_hull_meV_per_atom": 27, "magnetic_order": "none"}, "notes_on_the_results": {"notes": ["No mode is imaginary at the wavevectors that were calculated. Between them the interpolation dips to 17i cm⁻¹ in a few modes, which is probably its own error. Calculated directly at q = (0, 1/8, 0), where it gave 17i, the lowest mode is 19 cm⁻¹.", "The mode of 21 cm⁻¹ at q = (1/2, 0, 0) is within the calculation's noise of zero, and so might be imaginary.", "The optical frequencies at Γ are without the shift of the longitudinal modes, which takes none above the highest.", "The zone's boundary is listed only where a wave doubles the cell. The softest mode there has 50% of its kinetic energy on O and 30% on P, and moves the atoms mostly along b.", "The displacements are unsettled and may be far off, and the sums at 50 to 200 K are less sure than the rest, since they rest on the longest waves, which the interpolation makes too soft.", "The dispersion's lines are in the reciprocal axes of the conventional cell, and run from Γ up to the wave that doubles the primitive cell. A point with * is interpolated, which is least sure for the lowest branches, and can make a real mode imaginary. At ζ = 0 the longitudinal modes have their shift for that direction. On a superlattice under 10 Å across, a low mode with * can be off by half or more, as one was in our test of HfVGe. Here the interpolation may well make the lowest modes too soft. Only the lowest and the highest modes are listed, and … stands for the rest."]}, "run_times": {"this_property": ["r²SCAN+rVV10 single point, 303 runs: from 6 s (40 atoms, 32 k-points) to 2.9 min (320 atoms, 9 k-points) on 16 vCPUs, summing to 2.1 h.", "r²SCAN DFPT permittivity and Born charges with their ground state (40 atoms, 24 k-points, further k-points of its own for the field's response): 16 s on 16 vCPUs (AMD EPYC).", "phonopy, phonon spectrum and thermal properties from given force constants (40 atoms): 41 s on 4 vCPUs (Intel Xeon).", "phonopy, phonon density of states from given force constants (40 atoms): 9 s on 4 vCPUs (Intel Xeon).", "phonopy, phonon dispersion from given force constants (40 atoms): 2 s on 4 vCPUs (Intel Xeon).", "Together these used 34 vCPU-hours."]}}